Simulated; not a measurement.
{"formula": "Al2(SeO3)3·6H2O", "space_group": "P-62c", "property": "spin–orbit splittings at the band edges", "method": {"name": "r²SCAN with spin–orbit coupling", "program": "dft", "known_error": "In our tests on 11 semiconductors with no atom heavier than tellurium, r²SCAN's split-off energies were typically 5% under the measured ones (in Carrier and Wei, arXiv:cond-mat/0403409), while its gaps are usually too narrow, and its spin splittings have had only one test against measurement (Sakano et al., arXiv:1205.3005)."}, "notes": ["The bands, and so the gap, were made self-consistent with spin–orbit coupling, with no atom moved.", "Coordinates of k are in the reciprocal axes of the conventional cell.", "The remaining notes are on the crystal's structure and ground state.", "In a crystal of molecules, the gap in r²SCAN+rVV10 was typically 35 to 45% narrower than by G₀W₀ in our tests."], "caution": "The crystal's structure or ground state is in some doubt; see the notes after the results.", "values": {"r²SCAN_gap_without_the_coupling_eV": 5.38, "r²SCAN_gap_with_the_coupling_eV": 5.38, "valence_top_at": "near k = (0.25, 0.17, 0)", "conduction_bottom_at": "near k = (0, 0, 0.25)", "valence_spin_splitting_meV": 1, "conduction_spin_splitting_meV": 0}, "structure": {"cell": {"a": 8.688, "c": 10.618}, "sites": [["Al", "4f", "1/3", "2/3", 0.0299], ["H", "12i", 0.0541, 0.4801, 0.5987], ["H", "12i", 0.1947, 0.4166, 0.6381], ["Se", "6h", 0.1274, 0.7493, 0.25], ["O", "6h", 0.3129, 0.2251, 0.25], ["O", "12i", 0.133, 0.6228, 0.1266], ["O", "12i", 0.164, 0.4808, 0.5737]], "relaxed_in": "r²SCAN+rVV10", "starting_structure": "a calculated one from the Materials Project"}, "ground_state": {"method": "r²SCAN+rVV10", "program": "dft", "energy_above_hull_meV_per_atom": 2, "magnetic_order": "none"}, "notes_on_the_results": {"notes": ["Without the coupling, neither edge is a threefold level that lies clear of the other bands, so no split-off energy is given.", "Spins at the valence edge: the band's two branches lie within 1 meV of each other. The edge lies 0.184 Å⁻¹ from M, where time reversal makes them meet, and 3.8 meV higher than the band there. That is more than the splitting, so the edge has been moved by something else, and no linear coefficient describes it.", "Spins at the conduction edge: the band's two branches lie within 1 meV of each other. The edge lies 0.148 Å⁻¹ from Γ, where time reversal makes them meet, and 3.7 meV lower than the band there. That is more than the splitting, so the edge has been moved by something else, and no linear coefficient describes it.", "The remaining notes are on the crystal's structure and ground state.", "Learned potentials relaxed some other structures of this formula and put them higher, and DFT didn't calculate them, so one may still be lower."]}, "run_times": {"this_property": ["r²SCAN single point, 2 runs (64 atoms): 37 s (3×3×3 k-mesh) and 52 s (100 k-points) on 4 vCPUs.", "r²SCAN single point with band energies (64 atoms, 3×3×3 k-mesh, bands at 30 k-points): 1.9 min on 4 vCPUs (Intel Xeon 6975P-C).", "r²SCAN single point with band energies (64 atoms, 3×3×3 k-mesh, bands at 17 k-points): 58 s on 16 vCPUs (Intel Xeon).", "r²SCAN+SOC single point with band energies (64 atoms, 3×3×3 k-mesh, with a search for the band edges over many further k-points): 6.0 min on 16 vCPUs (Intel Xeon).", "Together these used 2.1 vCPU-hours."]}}